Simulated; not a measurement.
{"formula": "Sc8P3OS3", "space_group": "R-3m", "property": "orbital make-up of the electronic states", "method": {"name": "r²SCAN, with Löwdin's projections of the states", "program": "our DFT code", "known_error": "In our tests on 61 crystals, our DFT code and VASP agreed within 0.05 eV on a centre and 1 point on a share nine times in ten, but another choice of orbitals often changes a share by 10 to 60% of itself, and typically moves a centre by 0.1 eV, or by 0.3 for an early metal's d and 0.7 for a metal's p."}, "notes": ["Our DFT code projects the states on free atoms' orbitals, made orthogonal by Löwdin's method, and our own script averages over energy, so counts and shares are approximate.", "A shell's centre is the mean energy of the middle 80% of its filled states, over all its element's atoms, and its marks are the means around their 10% and 90% points. Its count includes its share of the bonds, so a formally empty shell has one too.", "What a shell has below the lowest energy that is counted, as in the 2s bands of N, O and F, is left out, so its count can be short.", "Energies are from the Fermi level, and states are counted down to −12 eV. A shell may have gaps between its marks, so its centre is a mean and needn't be a level. Weight in a distant band can pull a mark far out, and the centre too.", "Densities of states are of both spins, and are converged to about 5%, except beside narrow peaks and in dips. Those at the Fermi level are averaged over about 0.1 eV, so beside a steep edge they take in its tail.", "The rest of the states lies in shells that aren't named, such as most elements' outer s, or in no orbital, as between the atoms. Most metals' empty p shells aren't projected on, so their neighbours' counts and shares take in part of that weight.", "The d shell of Sc is wide enough to take in part of the neighbours' states, so its weight in the filled states and at the Fermi level can be too high."], "structure": {"cell": {"a": 7.281, "c": 17.906}, "sites": [["Sc", "6c", 0, 0, 0.2471], ["Sc", "18h", 0.1547, 0.8453, 0.5755], ["P", "9d", 0.5, 0, 0.5], ["O", "3b", 0, 0, 0.5], ["S", "9e", 0.5, 0, 0]], "relaxed_in": "r²SCAN", "starting_structure": "a calculated one from the Alexandria database"}, "values": {"filled_shells": {"Sc 3d": {"electrons_per_atom": 1.8, "centre_eV": -2.89, "lower_mark_eV": -6.9, "upper_mark_eV": -0.2}, "P 3p": {"electrons_per_atom": 4.0, "centre_eV": -3.57, "lower_mark_eV": -5.2, "upper_mark_eV": -2.5}, "O 2p": {"electrons_per_atom": 5.0, "centre_eV": -6.14, "lower_mark_eV": -6.7, "upper_mark_eV": -5.3}, "S 3p": {"electrons_per_atom": 4.8, "centre_eV": -5.37, "lower_mark_eV": -6.5, "upper_mark_eV": -3.8}}, "states_at_the_fermi_level_per_eV_per_atom": 0.41, "mean_states_per_eV_per_atom_in_ranges_from_the_fermi_level": {"−1.5 to 0 eV": 0.31, "−0.3 to 0 eV": 0.47, "0 to 0.3 eV": 0.33, "0 to 1.5 eV": 0.61}, "shares_at_the_fermi_level_percent": {"Sc 3d": 84, "P 3p": 4, "S 3p": 3, "O 2p": 1, "the rest": 9}, "states_at_the_fermi_level_per_eV_per_atom_of_its_element": {"Sc 3d": 0.65, "P 3p": 0.074, "O 2p": 0.032, "S 3p": 0.056}}, "ground_state": {"method": "r²SCAN", "program": "our DFT code", "energy_above_hull_meV_per_atom": 100, "magnetic_order": "none"}, "notes_on_the_results": {"notes": ["Within 1.5 eV of the Fermi level the density of states, per eV and atom and averaged over about 0.1 eV, is highest (0.95) at +1.20 eV. Within 1.5 eV of the Fermi level it is lowest (0.007) at the lower end of that range."]}, "run_times": {"this_property": ["Our DFT code, r²SCAN single point with density of states (15 atoms, 6×6×6 k-mesh, 11×11×11 k-mesh for the density of states): 18 s on 16 vCPUs (AMD EPYC)."]}}